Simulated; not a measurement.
{"formula": "GaAl3N4", "space_group": "P-43m", "property": "point defect", "of": {"defect": "Al on Ga's site"}, "method": {"name": "HSE06 supercell at one k-point, with the atoms held where r²SCAN left them after a search in PBEsol, and corrected for its size", "program": "VASP 6.6.1, with our DFT code for the band gap and the permittivities, and pydefect 0.10.1 for the correction", "known_error": "This sort of defect wasn't checked systematically, but donors' levels deeper than 0.1 eV were 0.3 eV from measured ones on average, and anion vacancies' 0.5 eV."}, "notes": ["VASP then ran HSE06 on one of the defect's structures and on the perfect cell, with the atoms held. Those are the states that were stable in r²SCAN or might become so, and the hybrid hasn't tested any other charge. The valence-band top is the perfect cell's highest level, moved by r²SCAN's step from its k-point to the true top, and the gap of 4.6 eV is HSE06's by our DFT code.", "An electron that might trap itself beside it wasn't sought. Only the nearest neighbours are listed, so longer bonds may be left out.", "The remaining notes are on the crystal's structure and ground state.", "The gap in r²SCAN is typically 20 to 30% too narrow, by our tests."], "caution": "Some of these results are doubtful; see the notes after them.", "values": {"host_band_gap_eV": 4.63, "stable_charges": [0], "transition_levels": []}, "structure": {"cell": {"a": 4.401}, "sites": [["Ga", "1a", 0, 0, 0], ["Al", "3c", 0, 0.5, 0.5], ["N", "4e", 0.2555, 0.2555, 0.2555]], "relaxed_in": "r²SCAN", "starting_structure": "a calculated one from the Open Quantum Materials Database"}, "ground_state": {"method": "r²SCAN", "program": "our DFT code", "energy_above_hull_meV_per_atom": 20, "magnetic_order": "none"}, "notes_on_the_results": {"notes": ["Charges from +2 to −2 were calculated, in a supercell of 72 atoms whose images lie 9.8 Å apart. There, at one mean-value k-point, away from Γ, VASP relaxed 13 defect structures with PBEsol, and then, with r²SCAN, the best at each charge that the defect held. A relaxation stops, often at its first step in the second functional, once it is predicted to gain under 4 meV more in the first or 8 meV in the second, and that gain is counted. One that runs out of steps may have up to 50 meV left. The size correction (after Kumagai and Oba) uses a static permittivity of 8.4.", "The defect is neutral at every Fermi level, with no level found in the gap. No positive state was found to be stable in the gap. No negative state was found to be stable in the gap.", "Counting from the valence-band top, the study from r²SCAN's energies, in the same gap, has no level in the gap.", "At a charge of 0, it has 4 N at 1.88 Å, where Ga had 4 N at 1.95 Å.", "HSE06 often makes so wide a gap too narrow, by a few tenths of an eV or, in the widest, by over 2 eV, so levels may lie further from one edge or both than is given, and one just inside the true gap may be missed.", "The remaining notes are on the crystal's structure and ground state.", "Another structure of this formula, one from Alexandria in space group Pmn2_1, lies 18 meV per atom below the crystal."]}, "run_times": {"this_property": ["Our DFT code, r²SCAN single point (8 atoms, 5×5×5 k-mesh): 5 s on 4 vCPUs (AMD EPYC).", "Our DFT code, HSE06 single point with band energies (8 atoms, 54 k-points, bands at 1 k-point): 8 s on 16 vCPUs (AMD EPYC).", "Our DFT code, r²SCAN single point with band energies (8 atoms, 256 k-points, bands at 4 k-points): 6 s on 4 vCPUs (AMD EPYC).", "Our DFT code, r²SCAN DFPT Γ-point phonons, permittivity and Born charges with their ground state (8 atoms, 5×5×5 k-mesh, further k-points of its own for the field's response): 20 s on 4 vCPUs (AMD EPYC).", "pydefect, finite-size charge corrections, 14 runs: 2 to 4 s each on 4 vCPUs (Intel Xeon), summing to 43 s.", "Its runs, timed or not, include those on the perfect crystal, and the semilocal search for the defect's structures."]}}